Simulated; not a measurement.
{"formula": "Sc3Ru2PdSn3", "space_group": "P-62m", "property": "Bader charges", "method": {"name": "r²SCAN, with Bader's analysis of the density", "program": "our DFT code", "known_error": "In our tests on over 100 crystals, our DFT code's and VASP's mean charges of an element differed by 0.01 e in the median, and by about 0.3 e at most, in perchlorates, where our DFT code's match a calculation with all the electrons."}, "notes": ["A Bader charge is not an oxidation state: in a salt it's usually smaller, and in an alloy it also counts how the atoms share the space.", "Our own script averages the atoms' charges, and gives any maximum of the density on a bond between two like atoms of a non-metal or metalloid to those atoms.", "Electrons between the atoms, as in an electride, count as an atom's unless the density has a maximum there.", "The values leave out spin–orbit coupling."], "values": {"mean_charges_e": {"Sc": 1.54, "Ru": -1.46, "Pd": -1.09, "Sn": -0.21}, "mean_basin_volumes_Å3": {"Sc": 11.1, "Ru": 24.3, "Pd": 20.4, "Sn": 22.3}}, "structure": {"cell": {"a": 7.574, "c": 3.41}, "sites": [["Sc", "3f", 0.3928, 0, 0], ["Ru", "2d", "1/3", "2/3", 0.5], ["Pd", "1a", 0, 0, 0], ["Sn", "3g", 0.7178, 0, 0.5]], "relaxed_in": "r²SCAN", "starting_structure": "a calculated one from the Alexandria database"}, "ground_state": {"method": "r²SCAN", "program": "our DFT code", "energy_above_hull_meV_per_atom": 75, "magnetic_order": "none"}, "run_times": {"this_property": ["Our DFT code, r²SCAN single point with Bader charges (9 atoms, 735 k-points): 35 s on 4 vCPUs (AMD EPYC)."]}}